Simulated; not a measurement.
{"material": "amorphous Al₅₂Ta₁₈Ti₁₇Si₁₃ oxide", "nominal_atomic_percent": {"Al": 18.37, "O": 64.66, "Si": 4.59, "Ta": 6.36, "Ti": 6.01}, "how_its_cells_were_made": "The learned potential PET-MAD-S 1.6 cooled 6 melts of about 100 atoms (starting temperature 3000 to 3300 K) at 66 to 73 K/ps, with its pressure corrected to DFT's, to 45% of their starting temperature, and then to 300 K in a few ps. VASP, in r²SCAN+rVV10 without spin, then relaxed each glass's atoms and volume at 0 K. Springs kept the hot anions from pairing. So fast a quench leaves more disorder than a real glass has, and the composition may really crystallise or unmix.", "cell": "Number 2 of 6. One cell's values scatter about the glass's.", "atoms_in_the_cell": {"Al": 19, "O": 66, "Si": 4, "Ta": 7, "Ti": 6}, "structure": {"method": "A learned potential's quench, last relaxed in r²SCAN+rVV10 by our DFT code.", "cubic_cell_side_angstrom": 10.875, "positions_angstrom": {"Al": [[3.67, 0.18, 9.09], [1.88, 4.08, 6.17], [9.82, 5.81, 5.68], [5.57, 4.51, 1.9], [1.31, 1.35, 7.34], [6.8, 7.83, 3.36], [3.37, 0.61, 1.31], [1.09, 10.75, 4.56], [3.62, 1.44, 6.13], [7.5, 8.84, 10.47], [5.43, 2.18, 0.0], [8.39, 7.59, 7.8], [2.84, 3.38, 1.16], [0.05, 1.74, 1.83], [4.24, 4.68, 6.9], [10.3, 1.75, 9.25], [10.52, 8.71, 5.55], [7.71, 1.72, 5.87], [9.1, 10.07, 3.25]], "O": [[10.35, 1.51, 0.16], [4.8, 0.37, 5.43], [9.54, 4.66, 4.4], [1.98, 9.93, 3.31], [10.21, 10.17, 4.61], [0.56, 1.37, 3.58], [9.26, 2.21, 5.28], [2.56, 4.22, 7.82], [1.36, 9.15, 5.77], [8.19, 7.41, 0.33], [2.03, 1.79, 1.45], [10.69, 0.51, 7.88], [0.76, 2.69, 6.23], [7.93, 0.12, 6.57], [0.01, 5.09, 6.89], [2.94, 5.62, 5.86], [3.65, 3.19, 5.91], [4.67, 0.72, 2.53], [2.04, 0.7, 5.75], [2.24, 10.12, 9.53], [5.79, 5.09, 6.17], [1.39, 4.27, 4.45], [10.87, 7.08, 5.16], [3.61, 7.7, 9.71], [0.71, 5.05, 9.45], [3.14, 1.24, 7.83], [6.95, 10.27, 0.52], [9.91, 8.7, 2.49], [6.23, 7.36, 4.9], [9.33, 9.65, 0.06], [7.3, 4.32, 2.01], [4.91, 9.95, 8.5], [5.38, 3.18, 9.45], [4.65, 3.09, 1.34], [6.94, 1.42, 4.29], [8.0, 9.06, 8.79], [10.21, 3.27, 2.49], [7.19, 2.04, 0.04], [2.27, 4.69, 2.12], [10.13, 5.96, 1.45], [8.27, 6.32, 6.33], [9.36, 3.21, 8.92], [5.31, 5.34, 0.22], [1.06, 2.41, 8.9], [7.19, 4.85, 9.23], [6.53, 7.42, 7.5], [5.82, 7.48, 1.9], [7.37, 9.59, 3.51], [8.64, 0.79, 9.27], [4.67, 5.55, 8.46], [0.68, 7.99, 10.79], [3.11, 9.77, 1.1], [2.79, 3.77, 10.4], [3.18, 7.39, 1.33], [8.15, 6.64, 3.19], [3.78, 8.04, 6.87], [7.13, 2.61, 7.25], [4.61, 5.11, 3.24], [9.65, 6.72, 8.68], [5.96, 7.99, 10.08], [2.57, 7.25, 4.01], [9.26, 0.6, 2.18], [4.22, 0.93, 10.62], [9.45, 8.76, 6.88], [4.79, 9.13, 3.62], [1.3, 7.08, 7.77]], "Si": [[6.61, 6.44, 6.13], [0.13, 5.99, 8.28], [5.6, 4.79, 9.51], [1.79, 3.86, 9.19]], "Ta": [[8.46, 0.51, 0.36], [8.92, 5.07, 2.58], [10.71, 2.95, 4.47], [2.21, 7.47, 6.17], [3.21, 8.64, 2.82], [9.91, 7.82, 0.87], [5.74, 0.06, 3.88]], "Ti": [[7.63, 3.05, 8.92], [2.87, 5.32, 3.64], [2.32, 8.69, 10.56], [4.95, 8.21, 8.4], [4.88, 7.18, 0.45], [8.98, 10.4, 7.81]]}}, "density": {"method": "The volume that VASP's r²SCAN+rVV10 gave after the learned potential's quench.", "known_error": "It was 4% from the measured density (root mean square) in 45 oxide glasses and dense films.", "g_per_cm3": 4.18}, "thermal_conductivity": {"method": "Calculated by the harmonic theory of Allen and Feldman, in r²SCAN+rVV10 without spin, by our plane-wave PAW DFT code. That relaxed the cell's atoms again at its volume, to 0.003 eV/Å, and found its force constants by perturbation theory, at 500 eV and Γ. They were interpolated to 4×4×4 wavevectors, with the long-ranged forces of the Born charges. A mode's diffusivity sums its couplings to the others by the heat flux, and we gave that sum's delta function a Gaussian's standard deviation of 1.4 meV, which is four spacings of the lower half of the modes. The modes have Bose–Einstein statistics, and the structure is frozen at every temperature. Anharmonicity, the long free paths of sound waves, any electrons' heat and a film's interfaces are left out.", "known_error": "It usually reads low, and it failed its check on films. For about 55 bulk oxide glasses at room temperature, it gave a median 0.8 of the measured value, and 0.65 to 1.1 for eight in ten. About a quarter of those were measured as diffusivities, which we multiplied by our own heat capacities. For 19 oxide and nitride films the median was 0.8 too, but that range was 0.5 to 1.6, and it predicted the changes between one laboratory's films no better than assuming none. In–Zn and In–Ga–Zn oxides read 0.45 to 0.75, and no oxide of Hf or Zr could be checked. Other temperatures are nearly unchecked, and the cold values can be much lower still, as Si₃N₄'s was at 100 K.", "at_300_k_w_per_m_k": 0.83, "along_x_y_and_z_at_300_k_w_per_m_k": [0.797, 0.848, 0.846], "by_temperature_w_per_m_k": {"100 K": 0.371, "150 K": 0.541, "200 K": 0.667, "250 K": 0.76, "300 K": 0.83, "400 K": 0.924, "500 K": 0.979, "600 K": 1.01}}, "dielectric_response": {"method": "Perturbation theory in r²SCAN+rVV10 by our DFT code, on a shifted 2×2×2 mesh, with the ions' part from the harmonic modes at Γ. One soft mode can dominate that part in a cell.", "known_error": "These weren't themselves checked against measurements. In 356 oxide cells both constants were a median 2% above those of a method in VASP, whose static constant erred by about 25% against measured oxides. That one was 1.6 to 1.8 times too high for five of nine films with much La or Zr, and only 0.4 to 0.6 of the four highest measured constants, those of Nb₂O₅, SrTa₂O₆, LaLuO₃ and a bismuth borate.", "electronic_dielectric_constant": 3.22, "static_dielectric_constant": 10.6, "mean_born_charges_e": {"Al": 2.96, "O": -1.97, "Si": 3.35, "Ta": 5.16, "Ti": 4.08}}, "run_times": ["r²SCAN+rVV10 relaxation, perturbation theory with a field and Allen–Feldman sums in our DFT code (102 atoms): 485 s on 16 vCPUs (AMD EPYC)."]}